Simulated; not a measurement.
{"formula": "Mg4ZnO5", "space_group": "C2/m", "property": "point defect", "of": {"defect": "Li on Mg's site", "site": ["Mg", "4i", 0.2017, 0, 0.7996]}, "method": {"name": "r²SCAN supercell at one k-point, searched from several starting structures in PBEsol, relaxed in VASP, given its energies by single points in our DFT code, corrected for its size, and set against HSE06's band edges", "program": "VASP 6.6.1 for the supercells' structures, with our DFT code for their energies, our DFT code for the band edges and the permittivity, and pydefect 0.10.1 for the correction", "known_error": "Twenty-four acceptors' levels were 0.26 eV from measured ones on average, and mostly too deep, and localised holes were up to 0.8 eV too deep; formation energies were 0.5 eV off for Schottky and Frenkel pairs, nearly all in halides, and a like calculation of neutral oxygen vacancies was 0.8 eV off. All those tests but the oxygen vacancies' had VASP's energies for the supercells, and not our DFT code's. The cells weren't relaxed again in our DFT code, which would usually change the energies only slightly. A capture's relaxation and emission peak are more sensitive to that."}, "notes": ["The remaining notes are on the crystal's structure and ground state.", "The gap in r²SCAN is typically 20 to 30% too narrow, by our tests."], "caution": "Some of these results are doubtful; see the notes after them.", "structure": {"cell": {"a": 9.89, "b": 2.984, "c": 7.304, "beta": 119.53}, "sites": [["Mg", "4i", 0.2017, 0, 0.7996], ["Mg", "4i", 0.4016, 0, 0.602], ["Zn", "2a", 0, 0, 0], ["O", "2c", 0, 0, 0.5], ["O", "4i", 0.2013, 0, 0.303], ["O", "4i", 0.3974, 0, 0.1022]], "relaxed_in": "r²SCAN", "starting_structure": "a calculated one from the Alexandria database"}, "values": {"host_band_gap_eV": 5.4, "stable_charges": [0, -1], "further_charges_may_be_stable": true, "transition_levels": [{"charges": "0/-1", "above_valence_band_eV": 1.1, "below_conduction_band_eV": 4.3, "kind": "hole localised at the defect"}], "formation_energy_with_fermi_level_at_valence_band_top_eV": {"+1": 2.06, "0": 1.06, "-1": 2.16}, "formation_energy_with_fermi_level_in_mid_gap_eV": -0.54, "growth_for_these_energies": {"favours_the_defect": "most", "chemical_potentials_from_elements_at_0_K_eV": {"Li": -2.47, "Mg": -4.85}, "in_equilibrium_with": ["the phases into which the crystal would decompose, in its place", "O₂ gas at 1000 K and 1 bar", "solid MgO from the Materials Project", "solid ZnO from the Materials Project", "solid Li₁₀Zn₄O₉ from the Materials Project"]}, "unpaired_electrons": {"0": 1, "-1": 0}, "capture_of_a_carrier": {"charge_before": 0, "captures": "electron", "zero_phonon_line_eV": 4.3, "relaxation_energy_eV": 0.92, "mean_phonon_energy_meV": 71, "huang_rhys_factor": 13.0, "classical_barrier_to_nonradiative_capture_eV": 3.09, "emission_peak_if_radiative_eV": 3.38, "emission_width_at_300_K_eV": 0.64}}, "ground_state": {"method": "r²SCAN", "program": "our DFT code", "energy_above_hull_meV_per_atom": 18, "magnetic_order": "none"}, "notes_on_the_results": {"notes": ["Charges from +1 to −1 were calculated, in a supercell of 100 atoms whose images lie 9.9 Å apart. There, at one mean-value k-point, away from Γ, VASP relaxed ten defect structures with PBEsol, and then, with r²SCAN, the best at each charge that the defect held. A relaxation stops, often at its first step in the second functional, once it is predicted to gain under 4 meV more in the first or 8 meV in the second, and that gain is counted. One that runs out of steps may have up to 50 meV left. The size correction (after Kumagai and Oba) uses a static permittivity of 11.5 to 12.3 by axis. Of two sites it is on the one that is lowest at a charge of −1, by 0.03 eV in PBEsol. Its other charges were started only there, and on another site its levels may differ.", "Aligned by the mean electrostatic potential, HSE06's valence-band top lies 0.93 eV below r²SCAN's, and its conduction-band bottom 0.14 eV above r²SCAN's, whose gap is 4.33 eV with the supercell's settings. Unless it is said below, a deep level stays put while those edges move, so its depth changes by that edge's shift.", "The formation energies and levels are from single points in our DFT code with r²SCAN, at the same k-point, on the structures that VASP relaxed: the perfect cell's and the defect's at charges of +1 and −1, and also as the trapped hole distorts it. The elements' energies are our DFT code's too, as the chemical potentials are. The structures, the spins, the orbitals that decide which states count and the relaxation that follows a capture are VASP's. So are r²SCAN's own gap and band edges above, and the energy by which the perfect crystal traps a carrier, which therefore compares only roughly with the energies here.", "At the level (0/−1) the hole is localised on and around one Zn (one with 6 O neighbours). Its energy is taken from the orbital that it empties, in the distorted cell with that orbital filled, since r²SCAN would spread it out, and moves with the valence-band top from r²SCAN to HSE06. It isn't known whether the defect can turn positive, since no starting structure put a second hole into the first one's distortion.", "At a charge of −1, it has 6 O at 2.12 to 2.19 Å, where Mg had 6 O at 2.10 Å. At a charge of 0 the defect has the localised hole. 32% of its orbital is on one Zn, with 52% in all on four O nearby. The Zn's 6 bonds to O, of 2.08 to 2.15 Å, shorten by between 0.02 and 0.14 Å.", "These energies put the crystal 18 meV per atom above its competing phases of other formulas, which is within the functional's error, so it is taken as level with them, which narrows the chemical potentials' range or fixes them.", "At a charge of 0 the defect can capture an electron from the conduction-band bottom, which frees 4.30 eV. The atoms then move, by 1.3 amu^½ Å in mass-weighted distance, and give 0.92 eV to phonons, so the emission peaks at 3.38 eV. Of that relaxation, 0.37 eV is the correction for the cell's size, mostly for the ions' polarisation beyond it. The motion and its forces are only those within the cell. By the forces that set off that motion, the phonons' mean energy is 71 meV, and so the Huang–Rhys factor is 13. That makes the band 0.60 eV wide at half its height in the cold, and 0.64 eV at 300 K. The two states' parabolas cross 3.1 eV up, which is the classical barrier to capture without light. Any error in HSE06's gap passes into these energies. Stiff modes rule the phonons' mean energy, so the Huang–Rhys factor is a lower bound. In our tests in GaN, this method's emission peaks were 0.15 to 0.9 eV too low.", "By this method a hole also traps itself in the perfect crystal, by 0.56 eV, so no more than the rest of its depth binds it to the defect.", "O₂ is taken as no richer than at 1000 K and 1 bar, and all else is at 0 K. With the Fermi level less than 3.24 eV below the conduction-band bottom its energy is below zero, so it would form until it had pushed the Fermi level back.", "Only the nearest neighbours are listed, so longer bonds may be left out. HSE06 often makes so wide a gap too narrow, by a few tenths of an eV or, in the widest, by over 2 eV, so levels may lie further from one edge or both than is given, and one just inside the true gap may be missed. The edges' error also passes into the formation energies of charged states, and of those with a shallow or localised carrier."]}, "run_times": {"this_property": ["Our DFT code, r²SCAN single point, 5 runs: from 5 s (10 atoms, 108 k-points) to 45 s (100 atoms, 1 k-point) on 4 vCPUs (Intel Xeon), summing to 2.0 min.", "Our DFT code, HSE06 single point with band energies (10 atoms, 81 k-points, bands at 4 k-points): 25 s on 16 vCPUs (AMD EPYC).", "Our DFT code, r²SCAN single point with band energies, 2 runs (10 atoms, 225 k-points): 6 s (bands at 4 k-points) and 7 s (bands at 20 k-points) on 4 vCPUs.", "Our DFT code, r²SCAN DFPT Γ-point phonons, permittivity and Born charges with their ground state (10 atoms, 108 k-points, further k-points of its own for the field's response): 68 s on 4 vCPUs (Intel Xeon Platinum 8488C).", "pydefect, finite-size charge corrections, 16 runs: 2 to 5 s each on 4 vCPUs (AMD EPYC), summing to 49 s.", "Its runs, timed or not, include those on the perfect crystal, and any on an element, but not those behind its hull of competing phases."]}}